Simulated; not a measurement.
{"formula": "Tm6UO12", "space_group": "R-3", "property": "refractive index and optical absorption", "method": {"name": "r²SCAN by independent particles, moved to HSE06's gap, without excitons, local fields, phonons or spin–orbit coupling", "program": "our DFT code", "known_error": "We have no test with 4f electrons held in the core, and in our tests on 54 other crystals with direct gaps over 1.2 eV, it missed the refractive index measured below the gap by 3% on average."}, "notes": ["The onsets share the error of HSE06's gap. In our three tests on gaps that end in an empty f level, HSE06 without spin–orbit coupling lay 0 to 1.1 eV above the measured optical gap.", "Coordinates of k are in the reciprocal axes of the conventional cell.", "The remaining notes are on the crystal's structure and ground state.", "Tm is calculated as trivalent, with its 4f electrons held in the core, so their moment and levels are left out. Its PAW file is pslibrary's, regenerated with an added f projector that was set by agreement with VASP.", "Tm's empty 4f level may really lie below the conduction band, and narrow the gap.", "Where empty 5f levels set the gap, that in r²SCAN can be far narrower than a hybrid functional's, and we haven't tested it against measurement.", "With spin–orbit coupling a gap in r²SCAN is usually too narrow, so it needn't be nearer the real one than the gap without.", "The ground state's values with spin–orbit coupling are our DFT code's without it, plus the changes that VASP finds in r²SCAN, since our DFT code can't add it with our PAW files that hold 4f electrons in the core."], "caution": "Some of these results are doubtful; see the notes after them.", "values": {"refractive_index_at_long_wavelengths": 1.96, "electronic_permittivity": 3.83, "refractive_index_at_589_nm": 1.99, "refractive_index_at_589_nm_by_polarisation": {"across c": 2.01, "along c": 1.96}, "birefringence_at_long_wavelengths": 0.048, "birefringence_at_589_nm": 0.051, "abbe_number": 38, "onset_of_direct_absorption_at_1_per_μm_eV": 4.53, "onset_above_band_gap_eV": 0.81, "onset_of_direct_absorption_at_10_per_μm_eV": 4.97, "direct_absorption_at_589_nm_per_μm": 0, "efficiency_of_an_ideal_solar_cell_0.5_μm_thick_by_direct_absorption_percent": 0.1}, "structure": {"cell": {"a": 9.787, "c": 9.18}, "sites": [["Tm", "18f", 0.0356, 0.2499, 0.6403], ["U", "3a", 0, 0, 0], ["O", "18f", 0.029, 0.2187, 0.3964], ["O", "18f", 0.0331, 0.1976, 0.8851]], "relaxed_in": "r²SCAN", "starting_structure": "a calculated one from the Open Quantum Materials Database"}, "ground_state": {"method": "r²SCAN", "program": "our DFT code", "energy_above_hull_meV_per_atom": 0, "magnetic_order_without_4f_moments": "none"}, "notes_on_the_results": {"notes": ["Every transition is moved up by 1.60 eV, which makes the least direct gap 3.77 eV, as in HSE06. The band gap in HSE06 is 3.72 eV, and without phonons nothing is absorbed between the two.", "The transition across r²SCAN's least direct gap, at a point near k = (0.55, 0.27, 0.08), is forbidden or nearly so: its Kane energy 2|p|²/m is under 0.01 eV. No transition at that point up to 3.0 eV higher has a mean Kane energy of 1 eV.", "Direct absorption that is under 1 per μm, but can still matter in a thick piece, begins at the least direct gap of 3.77 eV.", "Some polarisation reaches 1 per μm at 3.85 eV, but from 3.94 to 4.21 eV none does, and only at 4.53 eV do they all. By axis, it is first reached at 4.53 eV across c and 3.85 eV along c. In between, the strongest absorption falls back to 0.22 per μm, at 4.02 eV.", "Up to 11 eV, the mean ε₂, smoothed, has peaks of 1.6 at 5.6 eV and 4.7 at 9.3 eV.", "With an empty 5f shell, the real absorption can begin far under HSE06's gap. UO₃'s begins about 1 eV under it (Wei et al., Chem. Sci. 16, 6744, 2025), and uranyl salts absorb from 2.5 eV (Skrodzki et al., Sci. Rep. 8, 11629, 2018), though our HSE06 gives UO₂F₂ a gap of 5.0 eV. If p, d or f levels of uranium form a band edge, spin–orbit coupling mixes them, which can brighten a weak or forbidden transition, though not one that parity forbids, and can shrink the spread between polarisations. The 4f electrons of Tm are held in the core, so every transition from or to them is missing, and the real crystal can absorb light below these onsets. r²SCAN misplaces the f levels of uranium, so the transitions from or to them are unreliable.", "Spin–orbit coupling, which is left out, narrows the least direct gap by an estimated 0.17 eV, and may move the onsets by as much.", "A weaker band lies below the main absorption, and the onset at 1 per μm may be either's.", "The remaining notes are on the crystal's structure and ground state.", "The ground state's band edges weren't searched for again with spin–orbit coupling, so its gap with that may be too wide."]}, "run_times": {"this_property": ["Our DFT code, HSE06 single point with band energies (19 atoms, 54 k-points, bands at 3 k-points): 2.9 min on 16 vCPUs (AMD EPYC).", "Our DFT code, r²SCAN single point with independent-particle optics, 2 runs (19 atoms, 81 k-points): 20 s (1 k-point for the optics, 69 empty bands) and 16 min (98 empty bands) on 4 vCPUs (AMD EPYC).", "Together these used 1.9 vCPU-hours."]}}